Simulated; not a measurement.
{"formula": "SbAs", "space_group": "R3m", "property": "relaxed structure and ground state", "method": {"name": "BLYP", "program": "dft", "in_general": "The crystal is relaxed with density functional theory in a plane-wave PAW code, using BLYP, a GGA functional, with spin. DFT starts from a learned potential's guess (PET-MAD or PET-OMat) where that lies near the starting structure, and from the starting structure too where the guess goes far. A few collinear magnetic orders are tried wherever a moment survives, and the relaxation keeps the starting symmetry unless such an order lowers it. All this is at 0 K, for perfectly ordered crystals, without zero-point energy, spin–orbit coupling, a Hubbard U or long-range dispersion forces.", "caveats": ["SbAs is usually described with Sb and As sharing the one site of arsenic's structure. This is an ordered model of it, in R3m."]}, "values": {"volume_Å3_per_atom": 72.66, "density_g_per_cm3": 2.25, "formation_energy_eV_per_atom": 0.004, "band_gap_eV": 1.49, "least_direct_gap_eV": 1.49, "magnetic_order": "none"}, "structure": {"cell": {"a": 3.983, "c": 31.74}, "sites": [["Sb", "3a", 0, 0, 0.232], ["As", "3a", 0, 0, 0.8516]], "relaxed_in": "BLYP", "starting_structure": "a guess, made by ordering Sb and As on the sites of arsenic's structure, in the cell of an entry of the Crystallography Open Database", "before_relaxation": {"space_group": "R3m", "cell": {"a": 4.025, "c": 10.837}, "sites": [["Sb", "3a", 0, 0, 0.232], ["As", "3a", 0, 0, 0.768]]}}, "notes_on_the_results": {"notes": ["Relaxed SbAs: space group R3m, 2 atoms in the primitive cell, 72.66 Å³ per atom, 2.25 g/cm³", "Neighbours: Sb has 3 As at 2.74 Å [SbAs₃ trigonal pyramid]. As has 3 Sb at 2.74 Å. The shortest Sb–Sb distance is 3.98 Å.", "The strongest bonds, judged by their lengths, form layers.", "DFT ends in this structure from a learned potential's guess, which lay near the starting structure.", "Formation energy: 0.004 eV per atom, from rhombohedral Sb (space group R-3m) and grey As (space group R-3m).", "Magnetism: no moments survive from a start with parallel spins.", "Band gap (BLYP): 1.49 eV, direct, at the zone-boundary point k = (0, 0, 1.5). Here k is in the reciprocal axes of the conventional cell."]}, "run_times": {"this_calculation": ["The learned potential PET-MAD, first guess at the structure, which DFT may not use (2 atoms): 29 s on 4 vCPUs (AMD EPYC).", "BLYP single point (2 atoms, 196 k-points, spin-polarised): 8 s on 4 vCPUs (Intel Xeon).", "BLYP relaxation, unconverged (2 atoms, 7×7×7 k-mesh, 30 steps): 35 s on 4 vCPUs (Intel Xeon).", "BLYP relaxation, 3 runs (2 atoms): from 4 s (169 k-points, 2 steps) to 21 s (392 k-points, cell with vacuum, 14 steps) on 4 vCPUs (AMD EPYC), summing to 38 s.", "BLYP single point with band energies, 2 runs (2 atoms, 100 k-points): 3 s (bands at 11 k-points) and 5 s (bands at 59 k-points) on 4 vCPUs (AMD EPYC).", "Together these used 7.9 vCPU-minutes."]}}